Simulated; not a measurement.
{"formula": "C25H32F6NO2PRu", "space_group": "P1", "property": "Mössbauer parameters", "of": {"nucleus": "99Ru"}, "method": {"name": "r²SCAN+rVV10", "program": "dft", "known_error": "In our tests its isomer shifts missed 11 measured ones by 0.06 mm/s on average, of a range of 1.9."}, "notes": ["The parameters are for atoms at rest. Velocities are for the γ ray of 89.4 keV. The coupling is eQVzz, for the excited level's tabulated quadrupole moment Q of +231 mb (Stone, IAEA, INDC(NDS)-0833, 2021).", "The isomer shift is against Ru metal, from the density at the nucleus by a straight line that is fitted to the measured shifts of 11 sites. Four of those are complex ions, which we calculated in salts of our own choice. We haven't compared this nucleus's calculated couplings with measured ones.", "The remaining notes are on the crystal's structure and ground state.", "In a crystal of molecules, the gap in r²SCAN+rVV10 was typically 35 to 45% narrower than by G₀W₀ in our tests."], "structure": {"cell": {"a": 8.155, "b": 8.165, "c": 9.396, "alpha": 75.14, "beta": 84.36, "gamma": 80.95}, "sites": [["N", "1a", 0.0071, -0.0007, 0.0002], ["H", "1a", 0.0358, 0.9293, 0.2991], ["H", "1a", 0.0882, 0.5946, 0.208], ["H", "1a", 0.1359, 0.4316, 0.873], ["H", "1a", 0.1692, 0.1629, 0.0164], ["H", "1a", 0.1386, 0.4402, 0.6092], ["H", "1a", 0.1898, 0.0643, 0.2844], ["H", "1a", 0.2303, 0.8859, 0.2054], ["H", "1a", 0.2417, 0.656, 0.9534], ["H", "1a", 0.2533, 0.6767, 0.4227], ["H", "1a", 0.3597, 0.9028, 0.4999], ["H", "1a", 0.3645, 0.1188, 0.5683], ["H", "1a", 0.4142, 0.7813, 1.0054], ["H", "1a", 0.4908, 0.3326, 0.6445], ["H", "1a", 0.5296, 0.0049, 0.0842], ["H", "1a", 0.5734, 0.2785, 0.9062], ["H", "1a", 0.611, 0.7076, 0.3672], ["H", "1a", 0.6615, 0.5321, 0.8602], ["H", "1a", 0.6527, 0.7122, 0.179], ["H", "1a", 0.6301, 0.5837, 0.6688], ["H", "1a", 0.723, 0.8677, 0.2522], ["H", "1a", 0.7359, 0.879, 0.4994], ["H", "1a", 0.8065, 0.1915, 0.4281], ["H", "1a", 0.8241, 0.4738, 0.7362], ["H", "1a", 0.8269, 0.1866, 0.1798], ["H", "1a", 0.8423, 0.4827, 0.3324], ["H", "1a", 0.8718, 0.7148, 0.9558], ["H", "1a", 0.8846, 0.3236, 0.01], ["H", "1a", 0.9179, 0.6347, 0.4056], ["H", "1a", 0.8605, 0.2812, 0.5681], ["H", "1a", 1.016, 0.167, 0.4754], ["H", "1a", 0.9791, 0.3228, 0.1716], ["H", "1a", 0.9811, 0.8805, 0.0548], ["Ru", "1a", 0.6363, 0.9721, 0.7761], ["C", "1a", 0.0681, 0.1027, 0.0844], ["C", "1a", 0.1351, 0.9882, 0.2266], ["C", "1a", 0.1845, 0.5355, 0.7919], ["C", "1a", 0.1849, 0.5411, 0.6428], ["C", "1a", 0.2457, 0.6623, 0.8367], ["C", "1a", 0.2482, 0.6742, 0.5387], ["C", "1a", 0.3076, 0.7981, 0.7331], ["C", "1a", 0.3086, 0.8019, 0.583], ["C", "1a", 0.3712, 0.9332, 0.7818], ["C", "1a", 0.3957, 0.0925, 0.6818], ["C", "1a", 0.421, 0.9042, 0.9284], ["C", "1a", 0.4671, 0.2171, 0.7258], ["C", "1a", 0.4895, 0.0304, 0.9733], ["C", "1a", 0.5141, 0.1866, 0.872], ["C", "1a", 0.7035, 0.7337, 0.275], ["C", "1a", 0.7208, 0.573, 0.75], ["C", "1a", 0.7837, 0.7388, 0.7328], ["C", "1a", 0.7865, 0.8753, 0.6025], ["C", "1a", 0.8552, 0.7907, 0.8442], ["C", "1a", 0.861, 0.0105, 0.63], ["C", "1a", 0.8645, 0.6159, 0.309], ["C", "1a", 0.8864, 0.1722, 0.5191], ["C", "1a", 0.9039, 0.9572, 0.7818], ["C", "1a", 0.9312, 0.2424, 0.1132], ["C", "1a", 0.98, 0.0643, 0.8565], ["P", "1a", 0.4157, 0.3726, 0.2481], ["O", "1a", 0.0158, 0.2057, 0.7876], ["O", "1a", 0.9783, 0.6523, 0.1824], ["F", "1a", 0.2584, 0.3272, 0.364], ["F", "1a", 0.316, 0.3425, 0.1191], ["F", "1a", 0.3308, 0.5741, 0.2097], ["F", "1a", 0.4971, 0.1738, 0.2868], ["F", "1a", 0.5125, 0.4054, 0.3774], ["F", "1a", 0.5683, 0.4238, 0.131]], "relaxed_in": "r²SCAN+rVV10", "starting_structure": "a measured one from the Crystallography Open Database"}, "values": {"sites": {"Ru": {"isomer_shift_mm_per_s": -0.61, "quadrupole_coupling_mm_per_s": 0.45, "Vzz_1e21_V_per_m2": 5.77, "asymmetry": 0.55, "Vzz_axis": "at 37° to its shortest bond (to C)"}}}, "ground_state": {"method": "r²SCAN+rVV10", "program": "dft", "energy_above_hull_meV_per_atom": 112, "magnetic_order": "none"}, "notes_on_the_results": {"notes": ["By Löwdin's projections, Ru's d orbitals hold 7.05 electrons, and dxy + dx²−y² − (dxz + dyz)/2 − dz² is +0.44, with z along the axis of Vzz. These counts move charge from anions to cations, so they compare only between sites with like neighbours, and to about 0.03 electron. A positive imbalance makes Vzz more positive, but uneven p orbitals, which aren't counted, often outweigh it.", "The remaining notes are on the crystal's structure and ground state.", "Its volume ends 7% smaller than in the measured structure from which it began. The calculation leaves out thermal and zero-point expansion."]}, "run_times": {"this_property": ["r²SCAN+rVV10 single point with electric field gradients (68 atoms, 75 k-points): 32 s on 16 vCPUs (AMD EPYC).", "r²SCAN+rVV10 single point (68 atoms, 75 k-points): 52 s on 16 vCPUs (AMD EPYC).", "Together these used 22 vCPU-minutes."]}}